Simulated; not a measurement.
{"property": "migration barrier of a dopant or an impurity", "host": "InP", "host_structure": "zinc-blende", "guest": "Ni", "defect": "interstitial Ni", "charge": 1, "unpaired_electrons": 1, "choice_of_charge": "A rough first look in r²SCAN tried the charges +2, +1 and 0. This one was taken as the lowest of those over part of the gap. It needn't be the stable one at a given Fermi level.", "definition": "The highest point of the lowest path that was found on which the guest can travel without end in at least one direction, counted from the defect's lowest form (a form is a relaxed local minimum), at a fixed charge and spin. As for diffusion in equilibrium, the path needn't pass through that form, though a guest that starts there has to get out of it first. The guest may take a host atom's site while that atom stays beside it (within 3.3 Å for the lowest form, unless the path has a lower one, and about 4.7 Å on the way, or 0.3 Å more in the larger cell). It leaves out the energy to form the defect, and any trapping at others.", "method": "Plane-wave PAW DFT in our DFT code, on the host's r²SCAN lattice, with the supercell fixed and all atoms free. Forms were relaxed from many starts and joined by climbing-image elastic bands, in r²SCAN at 420 eV, in 64 sites with 2×2×2 k-points. The search then went on from its low forms and hops in 216 sites with one mean-value k-point. In all it took 57 relaxations and 25 bands in r²SCAN. r²SCAN's barrier is from single points on the deciding structures, at 520 eV with 2×2×2 k-points. HSE06's adds to each of those the change from r²SCAN to HSE06 in the 64-site cell, where both relaxed the forms and the bands. HSE06 had no search of its own. The number of unpaired electrons was held, and a path on which it changes could be lower. A charged cell has a uniform background, and no correction, which would nearly cancel in a barrier. There is no zero-point, thermal, spin–orbit or added dispersion term.", "known_errors": "Against measured barriers of interstitials, r²SCAN missed 13 in covalent semiconductors, mostly silicon, by 0.11 eV on average (at worst 0.75 too low); 5 of H, Li and He in TiO₂, SnO₂ and In₂O₃ by 0.42 eV on average (at worst 1.15 too low); and 10 loosely measured ones, most in nitrides, by 0.43 eV on average (at worst 1.15 too low). HSE06 did about as well. None was of a halogen or in HfO₂, ZrO₂ or Al₂O₃, and a measured barrier can include trapping or be along a harder direction. The search can miss a lower form or path. A second one, with other random starts and twice the effort, moved 3 of 97 barriers by over 0.1 eV. VASP, on the same structures, came within 0.02 eV of 18 r²SCAN barriers of closed-shell defects in hosts with a gap, on average, and 0.11 at worst.", "migration_barrier_eV": {"r2SCAN": 0.73, "HSE06": null}, "r2SCAN_barrier_is_for_travel": "in all three dimensions", "why_null": {"HSE06": "In the smaller cell the highest point of its hop was an end that had to be held in place, so HSE06's change wasn't taken at a saddle."}, "directions": {"about": "These are r²SCAN's as relaxed, and those by extent count from form A. Directions and planes are in the conventional cell, and stand for their equivalents, which together may span more dimensions than one path does. All but the lowest had a lighter search, and so are upper bounds.", "r2SCAN_barriers_by_extent_of_travel_eV": {"in all three dimensions": 0.76}}, "path": {"about": "Structures and energies here are r²SCAN's as relaxed, before the final single points, and energies count from form A. A letter stands for all of a form's copies by symmetry, and a hop may be taken either way. Up to five of the lowest forms are listed, with those on the path. Other atoms than those named may lie well off their sites.", "forms": {"A": {"r2SCAN_energy_eV": 0.0, "is": "Ni between the sites. Nearest to the guest are 3 P at 2.26 to 2.36 Å and 3 In at 2.69 to 2.75 Å."}, "B": {"r2SCAN_energy_eV": 0.76, "is": "Ni between the sites. Nearest to the guest are 1 In at 2.43 Å, 3 P at 2.44 to 2.54 Å and 3 In at 2.86 to 3.01 Å."}}, "hops": [{"hop": 1, "between": ["A", "B"], "largest_moves": "Ni by 1.4 Å", "r2SCAN_energies_along_it_eV": [0.0, 0.11, 0.43, 0.71, 0.75], "is_the_highest": true, "its_moments_or_occupations_change_on_the_way": true}, {"hop": 2, "between": ["A", "A"], "largest_moves": "Ni by 1.4 Å", "r2SCAN_energies_along_it_eV": [0.0, 0.08, 0.18, 0.08, 0.0]}], "a_sequence_of_hops_that_repeats": [1, 1, 2], "at_the_highest_saddle": "Nearest to the guest are 1 In at 2.43 Å, 3 P at 2.44 to 2.54 Å and 3 In at 2.86 to 3.01 Å."}, "r2SCAN_as_relaxed_by_sites_in_the_supercell_eV": {"64": 0.72, "216": 0.75, "64, for the larger cell's form and saddle": 0.72}, "structures": {"about": "The cells are the host's r²SCAN ones. The atoms are those within 4.5 Å of the guest, in Å from it, as r²SCAN relaxed them. The saddle needn't lie beside the lowest form.", "space_group": "F-43m (216)", "conventional_cell_ang": [[5.907, 0.0, 0.0], [0.0, 5.907, 0.0], [0.0, 0.0, 5.907]], "supercell_ang": [[0.0, -17.722, 0.0], [-17.722, 0.0, 0.0], [0.0, 0.0, -17.722]], "lowest_form": ["Ni 0.00 0.00 0.00", "P -0.90 1.87 -0.90", "P 1.95 -0.97 -0.91", "P -0.91 -0.97 1.95", "In 0.54 0.41 -2.60", "In -2.60 0.41 0.54", "In 0.51 -2.65 0.51", "P 2.03 1.95 2.03", "In 0.55 3.43 0.55", "In 3.50 0.48 0.55", "In 0.55 0.48 3.50", "P -0.99 -1.07 -3.97", "P -3.97 -1.07 -0.99", "In -2.44 -2.51 -2.44", "P -0.99 -4.04 -0.99"], "highest_saddle": ["Ni 0.00 0.00 0.00", "In -1.36 -1.36 -1.49", "P -2.39 0.42 0.20", "P 0.42 -2.39 0.20", "P 0.39 0.39 -2.48", "In -0.99 2.01 1.77", "In 2.01 -0.99 1.77", "In 1.98 1.97 -1.14", "P 0.46 0.46 3.21", "P 0.48 3.48 0.29", "P 3.48 0.48 0.29", "In -1.01 -3.92 1.74", "In -3.92 -1.01 1.74"]}, "warnings_in_any_run_including_those_set_aside": {"cutoff_below_recommended": "The cutoff of 420 eV is below the recommended 500 eV.", "lost_moment": "An atom or the cell lost its initial magnetic moment.", "changed_orbitals": "An atom's p, d or f electrons moved to other orbitals or atoms between two SCF runs.", "changed_spin": "The magnetic moment of an atom or the cell changed by 0.2 Bohr magnetons between two SCF runs.", "neb_electronic_states": "The barrier may be based on energies from two different electronic states.", "barrier_in_doubt": "The path is highest at an end point, so it has no barrier, to the accuracy of force_tolerance.", "neb_end_point": "The last end point has a residual force of 0.21 eV/Å, so the barrier from this end point is underestimated."}, "run_times": ["a first look at one charge, with several r²SCAN relaxations side by side, in our DFT code (65 atoms): 1,267 s on 16 vCPUs (AMD EPYC).", "a stretch of the search, which is many r²SCAN relaxations and elastic bands, in our DFT code, 4 runs (65 atoms): 3,555 to 6,931 s each on 16 vCPUs (AMD EPYC).", "r²SCAN single point, in our DFT code, 2 runs (65 atoms): 60 to 83 s each on 16 vCPUs (AMD EPYC).", "a stretch of the search, which is many r²SCAN relaxations and elastic bands, in our DFT code, 2 runs (217 atoms): 1,814 to 9,591 s each on 32 vCPUs (AMD EPYC, Intel Xeon).", "r²SCAN single point, at the higher cutoff and on the finer mesh, in our DFT code, 3 runs (217 atoms): 572 to 703 s each on 32 vCPUs (AMD EPYC).", "relaxations in r²SCAN and then in HSE06, in our DFT code (65 atoms): 725 s on 16 vCPUs (AMD EPYC).", "relaxations in r²SCAN and then in HSE06, in our DFT code (65 atoms): 589 s on 32 vCPUs (AMD EPYC).", "elastic bands in r²SCAN and then in HSE06, with their ends' relaxations, in our DFT code, 4 runs (65 atoms): 2,385 to 3,160 s each on 32 vCPUs (AMD EPYC, Intel Xeon).", "HSE06 single point, in our DFT code (65 atoms): 564 s on 16 vCPUs (AMD EPYC)."]}